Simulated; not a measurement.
{"formula": "Co2O(PO4)", "space_group": "C2/c", "property": "lattice thermal conductivity", "of": {"temperature_K": 600}, "method": {"name": "the phonons' Boltzmann equation with three-phonon, four-phonon and isotope scattering but none by spins, and wave-like tunnelling between branches, on forces from r²SCAN+U", "program": "The DFT code, phono3py 4.13 and FourPhonon 1.3, with our own scripts for the force constants", "known_error": "In our test of r²SCAN near 300 K on 7 crystals with such strongly damped phonons, it was typically a factor of 1.4 from the measured value, and mostly too low. None of those was a metal or a magnet, or held hydrogen."}, "notes": ["The crystal is taken as perfectly ordered, and any mixing of its elements on one kind of site, as in a solid solution, would usually lower the conductivity, and greatly if their masses differ widely.", "The conductivity is a mean over directions, for the perfect lattice as it is at 0 K, whether or not that survives to this temperature.", "The force constants were fitted to the forces in 86 randomly displaced supercells, with Born charges found by perturbation theory with PBEsol+U, on the crystal as relaxed in that, with a U of 3.32 eV on Co.", "The forces are those of the antiferromagnetic state that was calculated, at 0 K. Heat that the spins carry is left out, and so is their scattering of phonons. That scattering would lower the lattice's part, above all where the spins are disordered. In our test at 300 K, MnF₂, MnO and MnTe, and NiO and Fe₂O₃ with a U, came out at 0.7 to 1.4 times their measured conductivities, but Cr₂O₃ at 3.4 times.", "The strongest bonds set the cubic forces' share, which says little of a loosely held atom.", "The carriers' medians are weighted by the heat that each mode carries, and that of the free path needn't be the product of the other two. These medians follow whichever modes still carry the heat, so more scattering can raise them.", "Branches are counted from the lowest at each wavevector.", "The phonons' mesh has 350 wavevectors, and a listed mode's share of the heat is that of all its equivalent wavevectors together. The modes nearest Γ also stand for the longer waves that the mesh misses, so their shares, and those of the lowest frequencies, depend on the mesh. The four-phonon rates are sampled at random, so the lifetime and share of a mode that is scattered mostly that way can be far off.", "Tunnelling between branches is in the conductivity, and is left out of the shares of the heat and of the medians.", "An element's sites are numbered in the order in which the structure lists them.", "The heat capacity and the diffusivity too are the vibrations' alone.", "Wavevectors q are in the reciprocal axes of the conventional cell.", "The remaining notes are on the crystal's structure and ground state.", "In our tests on oxides, the gap in r²SCAN with a U missed measured ones by 0.5 eV on average, and was about as often too wide as too narrow.", "r²SCAN+U can choose the wrong magnetic order, or give one to a crystal that really has none."], "caution": "Some of these results are doubtful; see the notes after them.", "values": {"conductivity_W_per_m_K": 3.4, "conductivity_by_axis_W_per_m_K": {"a": 4.0, "b": 3.7, "c": 3.2}, "principal_conductivities_W_per_m_K": [2.3, 3.7, 4.2], "isotopically_pure_conductivity_W_per_m_K": 3.4, "conductivity_in_100_nm_grains_W_per_m_K": 2.9, "conductivity_by_axis_within_one_100_nm_grain_W_per_m_K": {"a": 3.5, "b": 3.2, "c": 2.8}, "frequency_below_which_heat_is_carried_in_100_nm_grains_cm-1": {"50%": 100, "90%": 315}, "percent_of_heat_by_the_lowest_three_branches_in_100_nm_grains": 57, "lattice_thermal_diffusivity_mm2_per_s": 1.0, "isochoric_heat_capacity_MJ_per_m3_K": 3.39, "heat_carriers": {"median_free_path_nm": 7.2, "median_speed_km_per_s": 3.5, "median_lifetime_ps": 2.3, "percent_of_heat_capacity_that_carries_half_the_heat": 1.0}, "frequency_below_which_heat_is_carried_cm-1": {"50%": 85, "90%": 280}, "percent_of_heat_by_frequency_cm-1": {"0 to 100": 58, "100 to 200": 25, "200 to 300": 8, "300 to 400": 3, "400 to 500": 1, "500 to 600": 1, "over 600": 4}, "percent_of_heat_by_branch": {"1": 18, "2": 30, "3": 16, "4": 4, "5": 3, "6": 2, "7 to 48": 27}, "modes_that_carry_the_most_heat": [{"branch": 2, "at": "q = (1/5, 0, −1/7)", "equivalent_wavevectors": 2, "frequency_cm-1": 42, "speed_km_per_s": 4.5, "lifetime_ps": 28, "percent_of_heat": 5.6}, {"branch": 2, "at": "q = (0, 1/5, 0)", "equivalent_wavevectors": 2, "frequency_cm-1": 39, "speed_km_per_s": 4.4, "lifetime_ps": 24, "percent_of_heat": 4.5}, {"branch": 3, "at": "q = (0, 0, 1/7)", "equivalent_wavevectors": 2, "frequency_cm-1": 55, "speed_km_per_s": 6.7, "lifetime_ps": 7.3, "percent_of_heat": 2.6}, {"branch": 3, "at": "q = (1/5, 0, −1/7)", "equivalent_wavevectors": 2, "frequency_cm-1": 73, "speed_km_per_s": 7.6, "lifetime_ps": 4.7, "percent_of_heat": 2.6}, {"branch": 3, "at": "q = (0, 1/5, 0)", "equivalent_wavevectors": 2, "frequency_cm-1": 67, "speed_km_per_s": 7.3, "lifetime_ps": 4.2, "percent_of_heat": 2.3}, {"branch": 2, "at": "q = (0, 1/5, 1/7)", "equivalent_wavevectors": 4, "frequency_cm-1": 52, "speed_km_per_s": 4.3, "lifetime_ps": 6.9, "percent_of_heat": 2.1}, {"branch": 1, "at": "q = (0, 1/5, 1/7)", "equivalent_wavevectors": 4, "frequency_cm-1": 46, "speed_km_per_s": 3.7, "lifetime_ps": 7.4, "percent_of_heat": 1.6}, {"branch": 3, "at": "q = (0, 1/5, 1/7)", "equivalent_wavevectors": 4, "frequency_cm-1": 85, "speed_km_per_s": 6.4, "lifetime_ps": 2.4, "percent_of_heat": 1.6}], "heat_capacity_weighted_anharmonic_linewidth_percent_of_frequency": 4.4, "cubic_forces_at_classical_thermal_displacements_percent_of_harmonic": 20, "four_phonon_percent_of_heat_carrying_phonons_scattering": 20, "tunnelling_percent_of_conductivity": 22}, "structure": {"cell": {"a": 7.55, "b": 7.575, "c": 6.999, "beta": 120.05}, "sites": [["Co", "4a", 0, 0, 0], ["Co", "4c", 0.25, 0.25, 0], ["P", "4e", 0, 0.381, 0.25], ["O", "4e", 0, 0.9049, 0.25], ["O", "8f", 0.0322, 0.2614, 0.0927], ["O", "8f", 0.1878, 0.4978, 0.8664]], "relaxed_in": "r²SCAN+U (U = 2.3 eV on Co)", "starting_structure": "a calculated one from the Materials Project"}, "ground_state": {"method": "r²SCAN+U", "program": "dft", "energy_above_hull_meV_per_atom": 20, "magnetic_order": "antiferromagnetic", "kind_of_order_is_decided_in_this_method": false}, "notes_on_the_results": {"notes": ["The direction of the lowest principal value lies 15° from the normal to a and b.", "The conductivity would be 35% higher without four-phonon scattering, and unchanged in the relaxation-time approximation.", "Our own correction for the longest sound waves, which phono3py's mesh samples poorly, gives 12% of the conductivity.", "The grains' walls are taken to scatter every phonon. The conductivity in grains includes 0.76 W/(m K) of tunnelling, which was calculated again with the walls' scattering added to the modes' widths. The values by axis within one grain include tunnelling.", "Tunnelling isn't calculated again for the mean values without four-phonon scattering and with one isotope of each element, but is held at 0.76 W/(m K).", "By the fitted force constants, the lowest optical mode at Γ is 112 cm⁻¹, with 95% of its kinetic energy on O (48% on O2 and 44% on O3); and the lowest mode of the waves that double the cell, at q = (0, 0, 1/2), is 84 cm⁻¹, with 44% of its kinetic energy on O (24% on O2 and 19% on O3), 43% on Co (22% on Co1 and 20% on Co2) and 14% on P. A mode can be low because its atoms are heavy, so these shares needn't show which atom is held most loosely.", "At 600 K its phonons are strongly damped. Heat then also shifts their frequencies, which is left out, and can change the value by a third or more.", "A separate calculation of its harmonic spectrum, by frozen waves, found no imaginary mode at its own wavevectors."]}, "run_times": {"this_property": ["Drawing of randomly displaced supercells: 2 s on 4 vCPUs (Intel Xeon).", "r²SCAN+U single point, 90 runs (spin-polarised): from 19 s (48 atoms, 12 k-points) to 2.3 min (80 atoms, 12 k-points) on 16 vCPUs, summing to 73 min.", "PBEsol+U single point, 4 runs (16 atoms, spin-polarised): from 7 s (32 k-points, light settings) to 20 s (60 k-points) on 4 vCPUs (AMD EPYC), summing to 51 s.", "PBEsol+U single point, 2 runs (16 atoms, spin-polarised): 16 s (256 k-points) and 19 s (243 k-points) on 16 vCPUs (AMD EPYC).", "PBEsol+U search for the lowest filling of the orbitals, 2 runs (16 atoms, 18 k-points, spin-polarised, light settings): 10 to 13 s each on 4 vCPUs (AMD EPYC).", "PBEsol+U relaxation (16 atoms, 128 k-points, spin-polarised, 6 steps): 20 s on 16 vCPUs (AMD EPYC).", "PBEsol+U single point with band energies, 2 runs (16 atoms, 243 k-points, spin-polarised): 18 s (bands at 69 k-points) and 29 s (bands at 388 k-points) on 16 vCPUs (AMD EPYC).", "PBEsol+U DFPT permittivity and Born charges with their ground state (16 atoms, 243 k-points, further k-points of its own for the field's response, spin-polarised): 6.1 min on 16 vCPUs (AMD EPYC).", "phono3py and FourPhonon, phonon Boltzmann transport with three-phonon scattering and randomly sampled four-phonon processes, after a fit of force constants to given forces (16 atoms, 350 three-phonon q-points): 6.3 min on 16 vCPUs (AMD EPYC).", "Together these used 23 vCPU-hours."]}}